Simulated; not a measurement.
{"formula": "Ti5Ga3Al", "space_group": "P6_3/mcm", "property": "Bader charges", "method": {"name": "r²SCAN, with Bader's analysis of the density", "program": "our DFT code", "known_error": "In our tests on over 100 crystals, our DFT code's and VASP's mean charges of an element differed by 0.01 e in the median, and by about 0.3 e at most, in perchlorates, where our DFT code's match a calculation with all the electrons."}, "notes": ["Sites are numbered by element in the order of the structure's list, and are given only where an element's atoms differ by 0.05 e or more.", "A Bader charge is not an oxidation state: in a salt it's usually smaller, and in an alloy it also counts how the atoms share the space.", "Our own script averages the atoms' charges, and gives any maximum of the density on a bond between two like atoms of a non-metal or metalloid to those atoms.", "Electrons between the atoms, as in an electride, count as an atom's unless the density has a maximum there.", "The remaining notes are on the crystal's structure and ground state.", "r²SCAN can give a metal moments that are too large, or that the real one lacks, and can choose the wrong order."], "caution": "The crystal's structure or ground state is in some doubt; see the notes after the results.", "values": {"mean_charges_e": {"Ti": 0.97, "Ga": -1.45, "Al": -0.5}, "charges_of_unlike_sites_e": {"Ti1": 0.94, "Ti2": 0.99}, "mean_basin_volumes_Å3": {"Ti": 12.3, "Ga": 21.4, "Al": 17.6}}, "structure": {"cell": {"a": 7.812, "c": 5.422}, "sites": [["Ti", "4d", "1/3", "2/3", 0], ["Ti", "6g", 0.2991, 0, 0.25], ["Ga", "6g", 0.6323, 0, 0.25], ["Al", "2b", 0, 0, 0]], "relaxed_in": "r²SCAN", "starting_structure": "a calculated one from the Alexandria database"}, "ground_state": {"method": "r²SCAN", "program": "our DFT code", "energy_above_hull_meV_per_atom": 43, "magnetic_order": "antiferromagnetic", "kind_of_order_is_decided_in_this_method": false}, "notes_on_the_results": {"notes": ["The remaining notes are on the crystal's structure and ground state.", "The magnetic order is undecided, since the lowest states are too close to rank with confidence."]}, "run_times": {"this_property": ["Our DFT code, r²SCAN single point with Bader charges (18 atoms, 490 k-points, spin-polarised): 86 s on 16 vCPUs (AMD EPYC)."]}}